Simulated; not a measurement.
{"film": "amorphous InGaZnO₄", "guest": "K", "method": "Plane-wave PAW DFT in our DFT code, at Γ, in fixed periodic cells with one added atom of the guest. Many starts were proposed by a learned potential, and r²SCAN found every structure here, with a cutoff of 330 eV, coarse grids and a held total spin. Energies are single points at those structures, with a free spin and the program's search for lower electronic states, in r²SCAN, r²SCAN+rVV10 and PBEsol at 570 eV, and in HSE06 and DD-PBE0 at 510 eV. (The cutoffs are smooth, and the program's warnings quote their upper ends, 10% higher.) Another method may prefer another site, spin or path than r²SCAN's. DD-PBE0 is PBE0 with 1/ε∞ of exact exchange, here 0.25. A full shell with a wide gap was tested for a magnetic state only in r²SCAN. There is no spin–orbit coupling, and no thermal or zero-point term. A cell's highest filled and lowest empty Kohn–Sham levels are given where they lie at the guest, shifted for its images, which can put them outside the gap.", "cells": "The film is modelled by 6 periodic cells, with no surface, which were chosen from 8 for a low energy and a wide gap. First the learned potential PET-MAD-S 1.6 quenched them from the melt at a median rate of about 60 K/ps, with springs to keep hot anions from pairing. r²SCAN, in an earlier build of our DFT code, then aged each by keeping whichever of over 100 local disturbances lowered it, and r²SCAN+rVV10 relaxed it to zero stress. This record uses 3 of them.", "check_against_measurements": "We found no measured energy of solution or charge level to check these against. Ten ions' bonds in silica, two silicate glasses and As₂Se₃ were a mean of 3.7% from those in X-ray absorption, and mostly too long, which missed our mark of 3%. The measured ions have compensating charges nearby, which these lack, and six are in a glass of another composition.", "known_errors": "Cells scatter by a median 0.14 eV, and in 10 trials another seed's first search moved the stablest energy by a mean of 0.15 eV (each about 6% of a typical one), and at worst by 0.65 eV. In cells four times as large, 9 energies at charge +1 moved by a mean of 0.02 eV (about 1%), 16 at +2 by 0.10 eV (2%), and 10 at higher charges by 0.25 eV (5%), and at worst by 0.53 eV. About a tenth of charged sites have a potential that is centred away from the guest, and can be further off. VASP's r²SCAN, at the same structures, differed from 21 energies of solution by a mean of 0.04 eV (1.5%). A search twice as hard found a site over 0.1 eV lower for 16 of 81 charges, and ended that much higher for 3. Real films have rarer and deeper sites, and other defects, than a few small cells do, and their density may differ.", "film_alone": {"atoms_in_a_cell": {"Ga": 15, "In": 15, "O": 60, "Zn": 15}, "density_g_per_cm3": 6.12, "r²SCAN_permittivity_at_Γ_as_a_median_of_three_cells": {"static": 12.6, "optical": 3.97}, "gap_at_Γ_eV": {"r²SCAN": 1.51, "r²SCAN+rVV10": 1.47, "PBEsol": 0.96, "HSE06": 2.66, "DD-PBE0": 3.38}}, "definitions": "An energy of solution is that of moving one atom from its own crystal (bcc K, relaxed in each semilocal method on a dense mesh), or from the vacuum, to the lowest site found in a cell. Any electrons go to or from the middle of that method's gap. A real contact sets another Fermi level, and each eV higher adds the charge × 1 eV, so a negative energy needn't mean that the metal dissolves. A charge is the whole cell's, and needn't be the guest's oxidation state. Its images are corrected by Kumagai and Oba's scheme. Charges from 0 to +1 were tried. A learned potential relaxed over 100 starts in a cell, in its voids and its bonds, and at each charge r²SCAN relaxed the lowest few and some others. The guest replaces no atom, so a slow reaction with the film could end lower. A charge has values only if r²SCAN leaves no loose electron, hole or spin in the film in at least half of the cells, though the film's own bonds may take up or give a pair of electrons. A level under 0 or over the gap lies in a band. Two of the film's atoms count as bonded up to 0.33 Å over their covalent radii's sum, unless both are Si, Ge, B or P and they share two or more N, O or C neighbours. A bond is listed as broken or made only if their distance also changes by over 0.5 Å, and a metal's contacts with metals, Si or Ge aren't listed.", "stablest_charge_at_mid-gap": {"r²SCAN": "+1", "r²SCAN+rVV10": "+1", "PBEsol": "+1", "HSE06": "+1", "DD-PBE0": "+1"}, "its_mean_energy_of_solution_eV": {"from_its_crystal": {"r²SCAN": -2.64, "r²SCAN+rVV10": -2.92, "PBEsol": -2.63}, "from_the_free_atom": {"r²SCAN": -3.49, "r²SCAN+rVV10": -3.84, "PBEsol": -3.56, "HSE06": -3.41, "DD-PBE0": -3.46}}, "references'_moments_μB": {"the_free_atom": 1.0}, "methods_agree_on": {"the_sign_from_its_crystal": true, "the_sign_from_the_free_atom": true}, "by_charge": {"+1": {"mean_from_its_crystal_eV": {"r²SCAN": -2.64, "r²SCAN+rVV10": -2.92, "PBEsol": -2.63}, "mean_from_the_free_atom_eV": {"r²SCAN": -3.49, "r²SCAN+rVV10": -3.84, "PBEsol": -3.56, "HSE06": -3.41, "DD-PBE0": -3.46}, "r²SCAN_lowest_sites": {"cell 1": {"from_its_crystal_eV": -2.7, "charge_correction_in_that_eV": 0.15, "film's_bonds_changed": {"broken": {"Ga–O": 1, "In–O": 3, "Zn–O": 1}, "made": {"Ga–O": 1, "In–O": 3, "Zn–O": 1}}, "neighbours_Å": "O 2.56, O 2.57, O 2.57, O 2.72, O 2.90, O 2.94, O 2.94, O 3.10", "guest's_Bader_charge_e": 0.83, "cell's_moment_μB": 0, "atoms_within_3.6_Å_of_the_guest_xyz": "O 1.77 -0.88 1.63; O 1.24 1.15 -1.92; O -1.98 0.08 1.64; O 1.13 -2.11 -1.30; O -1.86 2.21 -0.30; O 1.70 2.35 0.49; O -2.64 -0.71 -1.09; Zn 2.12 1.01 1.80; Ga -2.69 -1.37 0.71; O -1.36 -2.48 1.27; Ga -2.56 1.08 -1.53; In 2.25 -0.64 -2.52; In 2.57 -2.27 0.30; Zn -1.05 0.81 3.21"}, "cell 3": {"from_its_crystal_eV": -3.04, "charge_correction_in_that_eV": 0.11, "film's_bonds_changed": {"broken": {"Ga–O": 3, "Zn–O": 6}, "made": {"Ga–O": 5, "In–O": 1, "Zn–O": 5}}, "neighbours_Å": "O 2.58, O 2.72, O 2.73, O 2.74, O 2.85, O 2.85, Zn 3.00, Ga 3.02, O 3.14", "guest's_Bader_charge_e": 0.85, "cell's_moment_μB": 0, "atoms_within_3.6_Å_of_the_guest_xyz": "O 1.58 0.25 -2.01; O 1.74 1.96 0.72; O -2.02 -1.82 -0.23; O 0.46 -2.69 -0.20; O -1.70 1.11 -1.99; O -1.61 0.44 2.31; Zn 1.74 2.13 -1.19; Ga -2.37 -1.14 1.48; O -0.79 -1.88 2.39; Ga 0.41 -3.04 1.59"}}}}, "charges_with_no_value": {"0": "In r²SCAN an electron lies in the film, away from the guest, in most or all of the cells."}, "run_times": ["the guest's starting places, by geometry alone, 3 runs: 5 to 6 s each on 4 vCPUs (AMD EPYC).", "relaxations with a learned potential, and not DFT, 12 runs (106 atoms): 6 to 20 s each on one shared H100.", "relaxations at each charge, in r²SCAN at the searches' cutoff, in our DFT code, 3 runs (106 atoms): 513 to 596 s each on 8 vCPUs (AMD EPYC).", "single points in r²SCAN, then r²SCAN+rVV10, then PBEsol, with the search for lower states, in our DFT code, 6 runs (105 to 106 atoms): 70 to 138 s each on 8 vCPUs (AMD EPYC, Intel Xeon).", "single points in HSE06, then DD-PBE0, with the search for lower states, in our DFT code, 6 runs (105 to 106 atoms): 14 to 28 s each on one H200.", "relaxations at each charge, in r²SCAN at the searches' cutoff, in our DFT code, 3 runs: 2 to 3 s each on 4 vCPUs (AMD EPYC).", "relaxations of the film with the guest taken out, in r²SCAN at the searches' cutoff, in our DFT code, 3 runs (105 atoms): 44 to 93 s each on 4 vCPUs (AMD EPYC).", "single points in r²SCAN, with the search for lower states, in our DFT code, 3 runs (105 atoms): 52 to 57 s each on 8 vCPUs (AMD EPYC, Intel Xeon).", "the free atom in r²SCAN, in our DFT code (1 atoms): 40 s on 8 vCPUs (AMD EPYC).", "the free atom in r²SCAN+rVV10, in our DFT code (1 atoms): 37 s on 8 vCPUs (AMD EPYC).", "the free atom in PBEsol, in our DFT code (1 atoms): 19 s on 8 vCPUs (AMD EPYC).", "the free atom in HSE06, in our DFT code (1 atoms): 25 s on 8 vCPUs (AMD EPYC).", "the free atom in DD-PBE0, in our DFT code (1 atoms): 36 s on 8 vCPUs (AMD EPYC).", "the guest's own crystal, relaxed in r²SCAN, in our DFT code (1 atoms): 12 s on 8 vCPUs (AMD EPYC).", "the guest's own crystal, relaxed in r²SCAN+rVV10, in our DFT code (1 atoms): 15 s on 8 vCPUs (AMD EPYC).", "the guest's own crystal, relaxed in PBEsol, in our DFT code (1 atoms): 11 s on 8 vCPUs (AMD EPYC)."]}